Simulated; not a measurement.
{"formula": "CrMn2SbN", "space_group": "P4/mmm", "property": "optical response and colour of a metal", "method": {"name": "r²SCAN", "program": "dft", "known_error": "In our tests on 21 metals, its reflectance near 633 nm missed the measured one by 4 percentage points in the median, but by 19 to 28 in copper, TiN and AuAl₂, and in an earlier test by 38 in VN."}, "notes": ["The spectrum is that of independent particles, without local fields or spin–orbit coupling. The free electrons' damping isn't calculated, but taken as 0.1 eV. The transitions between bands are smeared by 0.1 eV, and their lifetimes, which would smooth peaks and dips, are left out.", "A reflectance is a flat surface's at normal incidence, and the colour is that of its mirror reflection in daylight. They and ε are means over polarisations. The film is free-standing and has that mean ε, and the sunlight is AM1.5G. The sphere is far smaller than the wavelength, and a value for a range is a mean over photon energy.", "These are the figures of the magnetic order that is given, and can change much with that order. The plasma energy and colour can be far off if the moments are false. Its magnetic order, with its orbitals, has less symmetry than the structure, and so adds to any difference between polarisations. Domains, or warmth, would average that part out.", "The lowest plasmon is taken as the first energy at which ε₁ rises through zero with an ε₂ under 2, or under 5 if that zero is sharp. The strongest peak of energy loss can lie far higher. Over 8 eV ε₁ often grazes zero, so the plasmon can be many eV wide, and another zero could have counted. Its energy hasn't been tested against measurement.", "The remaining notes are on the crystal's structure and ground state.", "r²SCAN can give a metal moments that are too large, or that the real one lacks, and can choose the wrong order.", "r²SCAN's large moments on Mn made several metals' volumes over 5% too large in our tests."], "caution": "The crystal's structure or ground state is in some doubt; see the notes after the results.", "values": {"unscreened_plasma_energy_of_free_electrons_eV": 3.2, "least_unscreened_plasma_energy_over_polarisations_eV": 1.22, "polarisation_of_plasmon_and_onset": "across c", "lowest_plasmon_eV": 14.87, "interband_onset_eV": null, "reflectance_percent": {"450 nm": 49, "550 nm": 54, "633 nm": 52, "650 nm": 51}, "permittivity_at_633_nm": {"ε1": 8.0, "ε2": 23}, "interband_ε2": {"0.5 eV": 41, "0.75 eV": 21, "1 eV": 22, "1.25 eV": 20, "1.5 eV": 19, "2 eV": 24, "3 eV": 12, "5 eV": 6.9}, "colour_CIELAB": {"L*": 78, "a*": 0, "b*": 5, "C*": 5}, "sunlight_absorbed_by_an_opaque_piece_percent": 48, "daylight_through_a_10_nm_film_percent": 22, "width_of_hyperbolic_range_eV": 0.0, "absorption_of_a_small_sphere_in_water_um2_per_um3": {"400 to 700 nm": 15, "700 to 1350 nm": 5.5}, "mean_interband_ε2_from_800_to_2500_nm": 22}, "structure": {"cell": {"a": 4.154, "c": 4.207}, "sites": [["Cr", "1a", 0, 0, 0], ["Mn", "2e", 0, 0.5, 0.5], ["Sb", "1c", 0.5, 0.5, 0], ["N", "1b", 0, 0, 0.5]], "relaxed_in": "r²SCAN", "starting_structure": "a calculated one from the Alexandria database"}, "ground_state": {"method": "r²SCAN", "program": "dft", "energy_above_hull_meV_per_atom": 86, "magnetic_order": "antiferromagnetic"}, "notes_on_the_results": {"notes": ["The free electrons' plasma energy is 3.20 eV (3.8 across c and 1.2 along c). The plasmon is given for light polarised across c, where the crystal conducts best. That polarisation's ε₁ first rises through zero at 1.03 eV, but with an ε₂ of 20 that is too damped to count as a plasmon. The lowest zero that is sharp, or has little loss, is the plasmon at 14.87 eV.", "Up to 8 eV, the mean ε₂ of the transitions between bands has a local peak of 25 at 2.0 eV. For light polarised across c, the ε₂ of the transitions between bands is already over 1 at 0.3 eV, the lowest energy that is looked at, so no onset is given. A clear window, in which it stays under 1 just above the plasmon, is looked for only where the plasmon lies under 5 eV.", "The absorption of a small sphere of it in water has no strong, clear peak between 0.5 and 5 eV, but rises to 53 μm² per μm³ by 5 eV. The sphere's plasmon needs ε₁ near −3.5 and a small ε₂.", "From 2.90 eV to 4.08 eV, ε₁ is negative for one polarisation and positive for another, and that is the widest of several such stretches. But to count as hyperbolic it has to be larger in size than ε₂ in both, and no such range is 0.05 eV wide. Within that stretch it comes nearest at 3.12 eV, where ε is 1.6 + 11i across c and −2.7 + 15i along c.", "The remaining notes are on the crystal's structure and ground state.", "In its magnetic order, a distortion shifts atoms by up to 0.09 Å, which is averaged out in the structure that is given."]}, "run_times": {"this_property": ["r²SCAN single point with independent-particle optics (10 atoms, 576 k-points, 141 bands, k·p interpolation between the k-points, spin-polarised): 4.6 min on 4 vCPUs (Intel Xeon)."]}}